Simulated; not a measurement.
{"property": "adsorption energy", "adsorbate": "Hhfac", "adsorbate_name": "hexafluoroacetylacetone (enol)", "adsorbate_formula": "C5H2F6O2", "surface": "bare hexagonal La₂O₃(0001)", "series": ["Adsorption of Hhfac on bare oxides, changing the oxide"], "definition": "The energy of the slab with one adsorbate, less those of the relaxed clean slab and the free adsorbate, so that a negative one means binding. It has no zero-point, thermal or spin–orbit term.", "method": "Plane-wave PAW DFT, with a dipole correction and Gaussian smearing of 0.01 eV, extrapolated to none. r²SCAN+rVV10 relaxed the slabs at a cutoff of 570 eV with the Γ point. rev-vdW-DF2, RPBE-D3, HSE06-D3 and ωB97M-V are self-consistent single points on those structures, at 510 eV (570 for ωB97M-V). D3 is the dftd3 library's, with zero damping for RPBE and Becke–Johnson damping for HSE06. The free adsorbate is in a box, at Γ, relaxed from a conformer that the learned potential OrbMol chose. The DFT code's cutoffs are the middle of a smooth edge, and its single points have its search for lower electronic states. The slab's runs have no spin, and that with the adsorbate was tested for a magnetic state.", "slab": "The slab was cut from the bulk crystal, with 2 layers of five planes, of which the lowest is held. Its back is bare and relaxed. Its cell has 54 O and 36 La, and one adsorbate on one side, which is 0.83 per nm².", "search": "The learned potential PET-MAD with D3 and another learned potential proposed poses from 240 starts and 48 further moves. DFT took a few steps in 10 trials, and went on to relax 3. The search was for the whole molecule, and didn't look for its reactions, whose products may lie much lower. Starts were put in contact, so a barrier may lie between the gas and a structure here.", "known_errors": "Against 25 measured energies of small molecules on bare MgO, TiO₂ and ZnO, r²SCAN+rVV10 passed our check. It missed them by 0.12 eV on average (20% of their mean), always binding too strongly, and changes between like cases by 0.08 eV (23%). The other methods' errors in the energies were 9% in rev-vdW-DF2, 17% in RPBE-D3, 24% in HSE06-D3 and 19% in ωB97M-V. None of those adsorbates had F, so this case counts as unchecked. In 76 adsorptions of molecules on silicon and, less often, its oxide and nitride, mostly weak ones, the mean differences from our values corrected to CCSD(T) were 8% (0.05 eV) for r²SCAN+rVV10, 10% for rev-vdW-DF2, 12% for ωB97M-V, 15% for RPBE-D3 and 17% for HSE06-D3. In 70 random cases, two searches that were at least as thorough as this one differed by over 0.05 eV in five (by up to 1.2 eV, or about 50%), and in a sixth only one of them found a minimum with the molecule whole. So a lower structure is missed in a few per cent or more. In 25 cases, 1.3 to 2 times the area moved the energy by 0.02 eV on average (1%), and 0.19 at most. In 27 cases on nine crystalline faces, a slab half as thick again moved it by 0.01 eV on average (1%) and 0.08 at most, but on rutile TiO₂(110) the thickness moved it by up to 0.3 eV (12%).", "adsorption_energy_eV": {"r²SCAN+rVV10": -2.39, "rev-vdW-DF2": -1.89, "RPBE-D3": -1.31, "HSE06-D3": -2.52, "ωB97M-V": -2.53}, "agreement": "The 5 functionals agree on the sign. They span 1.22 eV, or 51% of r²SCAN+rVV10's value.", "in_r²SCAN+rVV10": {"geometry": {"about": "A bond here is a distance within 0.4 Å of the sum of two covalent radii, or 0.3 Å with H.", "binding": "2 of its O are each bonded to 1 La of the surface; 1 of its C is bonded to 1 O of the surface; 1 of its C is bonded to 1 La of the surface; 1 of its F is bonded to 1 La of the surface. Within the adsorbate 1 O–H bond opened and 1 O–H bond formed.", "bonds_to_the_surface": {"adsorbate O (which had bonds to 1 C and 1 H) to surface La (which had bonds to 6 O)": {"ang": [2.55], "bond_index_ICOBI": [0.34]}, "adsorbate O (which had bonds to 1 C) to surface La (which had bonds to 6 O)": {"ang": [2.63], "bond_index_ICOBI": [0.26]}, "adsorbate C (which had bonds to 2 C and 1 O) to surface O (which had bonds to 3 La)": {"ang": [1.4], "bond_index_ICOBI": [0.97]}, "adsorbate C (which had bonds to 2 C and 1 H) to surface La (which had bonds to 6 O)": {"ang": [2.94], "bond_index_ICOBI": [0.14]}, "adsorbate F (which had bonds to 1 C) to surface La (which had bonds to 6 O)": {"ang": [2.9], "bond_index_ICOBI": [0.1]}}, "height_of_its_lowest_C_over_the_outermost_O_ang": 1.74, "largest_move_in_the_slab_but_for_H_ang": {"O": 0.67}, "shortest_distance_to_its_periodic_images_ang": 4.7}, "parts_of_the_energy_eV": {"straining_the_slab": 1.32, "straining_the_adsorbate": 2.03, "between_its_periodic_images_without_the_slab": -0.01, "joining_the_two_in_those_shapes": -5.73}, "rVV10's_term_within_the_whole_eV": -0.66, "bader_charges_e": {"net_on_the_adsorbate's_atoms": -0.37, "at_its_closest_bonds_before_and_after": {"adsorbate O (which had bonds to 1 C and 1 H)": [-1.16, -1.25], "adsorbate O (which had bonds to 1 C)": [-1.15, -1.18], "adsorbate C (which had bonds to 2 C and 1 O)": [1.0, 1.11], "surface O (which had bonds to 3 La)": [-1.38, -1.27]}}, "dipole_of_the_free_adsorbate_debye": 0.79, "shift_of_the_vacuum_level_on_adsorption_eV": 0.67, "other_relaxed_structures": [{"binding": "2 of its O are each bonded to 1 La of the surface; 1 of its C is bonded to 1 La and 1 O of the surface; 2 of its C are each bonded to 1 La of the surface; 3 of its F are each bonded to 1 La of the surface. Within the adsorbate 1 O–H bond opened and 1 O–H bond formed. Within the slab 1 La–O bond formed.", "closest_bonds": ["adsorbate O (which had bonds to 1 C and 1 H) to surface La (which had bonds to 6 O), 2.59 Å", "adsorbate C (which had bonds to 2 C and 1 O) to surface O (which had bonds to 3 La), 1.39 Å"], "energy_from_the_same_zero_eV": -2.05}], "structure": {"about": "In Å, from the slab's nearest atom, with z along the outward normal.", "cell_ang": [[11.786, 0.0, 0.0], [-5.893, 10.207, 0.0], [0.0, 0.0, 31.0]], "adsorbate": ["O 1.23 -1.31 1.44", "C 0.06 -0.52 1.30", "C -1.19 -1.28 1.67", "C -1.21 -2.65 1.67", "O -0.23 -3.44 1.40", "C -2.51 -3.33 2.09", "F -3.61 -2.65 1.67", "F -2.61 -3.48 3.41", "F -2.62 -4.57 1.55", "C 0.26 0.69 2.23", "F 0.30 0.38 3.52", "F 1.41 1.33 1.91", "F -0.74 1.59 2.04", "H -2.06 -0.72 1.98", "H 0.93 -2.26 1.49"], "nearest_atoms_of_the_slab": ["O 0.00 0.00 0.00", "La 0.10 -4.52 -0.88", "O 2.11 -3.40 -0.52", "La 2.12 -1.14 -1.03", "La -3.95 -4.56 -1.03", "O -1.95 -3.38 -1.06", "La -2.02 -1.07 -1.14", "O -3.87 0.06 -0.39", "O 2.00 3.45 -0.35", "O -5.85 -3.39 -0.44", "La 0.06 2.37 -0.96", "O -1.91 3.44 -0.39", "O 4.02 0.06 -0.48", "O 0.06 -6.78 -0.33", "La -5.82 -1.10 -0.98"]}}, "orbital_levels_from_the_vacuum_eV": {"about": "A thin slab's edges differ from a thick crystal's, and may be those of either face. An empty level within 1.2 eV of the vacuum is left out.", "r²SCAN+rVV10": {"clean_slab_over_the_whole_zone": {"highest_filled": -5.74, "lowest_empty": -1.34}, "free_adsorbate": {"highest_filled": -7.6, "lowest_empty": -3.84}, "clean_slab_on_the_mesh": {"highest_filled": -5.81, "lowest_empty": -1.34}, "with_the_adsorbate_on_the_mesh": {"highest_filled": -6.36, "lowest_empty": -2.04, "shares_of_those_on_the_adsorbate": [0.08, 0.13]}}, "HSE06": {"clean_slab_over_the_whole_zone": {"highest_filled": -6.36}, "free_adsorbate": {"highest_filled": -8.16, "lowest_empty": -3.49}, "clean_slab_on_the_mesh": {"highest_filled": -6.44}, "with_the_adsorbate_on_the_mesh": {"highest_filled": -7.01, "lowest_empty": -1.71, "shares_of_those_on_the_adsorbate": [0.4, 0.01]}}}, "runs_below": "They are those on the slab with its adsorbate, and any that ran out of memory. The references' had like inputs, and are left out with their warnings. The first steps were stopped after six on purpose, which the DFT code can call a failure.", "run_times": ["relaxations with a learned potential, and not DFT (105 atoms): 18 s on one shared H100.", "search for poses with the learned potential PET-MAD-S 1.6.0 and D3 (105 atoms): 935 s on 16 vCPUs (Intel Xeon).", "r²SCAN+rVV10 first steps from several poses in the DFT code, 3 runs (105 atoms): 503 to 612 s each on 8 vCPUs (Intel Xeon).", "r²SCAN+rVV10 relaxation, 3 runs (105 atoms): 413 to 519 s each on 8 vCPUs (Intel Xeon).", "r²SCAN+rVV10 single point, 2 runs (105 atoms): 439 to 952 s each on 8 vCPUs (Intel Xeon).", "rev-vdW-DF2 and RPBE single points (105 atoms): 110 s on 8 vCPUs (Intel Xeon).", "HSE06 single point (105 atoms): 560 s on 8 vCPUs (Intel Xeon).", "run in the DFT code that needed more memory: 830 s on 8 vCPUs (Intel Xeon).", "ωB97M-V single point (105 atoms): 627 s on 16 vCPUs (AMD EPYC)."]}